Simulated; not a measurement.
{"formula": "LaAg3Se3", "space_group": "R-3", "property": "electric field gradients and quadrupole couplings", "method": {"name": "r²SCAN+rVV10", "program": "dft", "known_error": "In our tests on 74 crystals, 83 quadrupole couplings of various elements lay typically 10% from the measured ones, and within 25% four times in five, though small ones can be far off."}, "notes": ["The gradients are for atoms at rest. Vzz is the tensor's principal value of largest size. A coupling is the size of eQVzz/h, for the isotope's tabulated quadrupole moment Q (Stone, IAEA, INDC(NDS)-0833, 2021).", "The remaining notes are on the crystal's structure and ground state.", "r²SCAN+rVV10 puts Cu's and Ag's filled d levels too high, so such a compound's gap is typically 0.6 to 1.1 eV too narrow, and can close."], "structure": {"cell": {"a": 7.509, "c": 21.143}, "sites": [["Ag", "18f", 0.0031, 0.3497, 0.3731], ["La", "6c", 0, 0, 0.1664], ["Se", "18f", -0.0064, 0.3338, 0.9101]], "relaxed_in": "r²SCAN+rVV10", "starting_structure": "a calculated one, made by putting other elements into a structure from the Materials Project or the Crystallography Open Database and relaxing it with the learned potential PET-OMat"}, "values": {"sites": {"Ag": {"Vzz_1e21_V_per_m2": -2.51, "asymmetry": 0.76}, "La": {"Vzz_1e21_V_per_m2": 3.19, "asymmetry": 0.0, "Vzz_axis": "along c", "isotope": "139La", "quadrupole_coupling_size_MHz": 15.9, "highest_NQR_line_MHz": 3.4}, "Se": {"Vzz_1e21_V_per_m2": 5.24, "asymmetry": 0.55}}}, "ground_state": {"method": "r²SCAN+rVV10", "program": "dft", "energy_above_hull_meV_per_atom": 34, "magnetic_order": "none"}, "run_times": {"this_property": ["r²SCAN+rVV10 single point with electric field gradients (14 atoms, 5×5×5 k-mesh): 12 s on 16 vCPUs (AMD EPYC)."]}}